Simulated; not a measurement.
{"film": "Rh", "face": "Rh(211)", "precursor": "Rh(C2H4)2(acac)", "co_reactants": ["Si2H6"], "abbreviations": {"Hacac": "acetylacetone (enol), C5H8O2", "acac": "acetylacetonate, C5H7O2"}, "about": "A calculated cycle of thermal atomic layer deposition (ALD), in growth on one face of the film itself, so it says nothing of nucleation on another material. Its values are calculated, and use a measurement only where they say so. The precursor and the process may never have been tried, and volatility wasn't calculated. * marks an adsorbed species, (g) a gas and (s) a solid. Formulas show which atoms are joined, and no multiple bonds.", "caveat": "In rev-vdW-DF2's tests of this slab with Cl, CO and an adatom, a finer k-mesh than the energies' moved an energy of adsorption by up to 0.02 eV (1.3%), a wider cell (where the site was the same) by 0.006 eV (0.4%), and more held layers by 0.03 eV (1.7%), where the percentages are of those energies' mean size. The clean slab has no moment in rev-vdW-DF2, but r²SCAN+rVV10 has a magnetic state that is 2 meV an atom lower, which isn't used.", "series": ["Thermal ALD on Rh(211) with Si2H6, in which the metal's precursor changes", "Thermal ALD on Rh(211) from Rh(C2H4)2(acac), in which the co-reactant changes", "Thermal ALD from Rh(C2H4)2(acac) and Si2H6, in which the film or its face changes"], "conditions": "Rh(C2H4)2(acac) at 10 Pa for 2 s, then Si2H6 at 100 Pa for 10 s, each followed by 5 s in vacuum.", "method": {"slab": "The slab was cut from the crystal at rev-vdW-DF2's lattice (a = 3.811 Å), and is 8.4 Å thick, with its lowest 50% of atoms held. It has (111) terraces three atoms wide, between (100) steps.", "dft": "Plane-wave PAW DFT in our DFT code. Each adsorbed fragment and each step was calculated alone on a slab about 11 to 14 Å wide. Learned potentials proposed poses and paths, and rev-vdW-DF2 gave the structures and the adsorbates' harmonic vibrations. r²SCAN+rVV10, optB88-vdW and RPBE are single points on those. optB88-vdW is close kin to rev-vdW-DF2, so their agreement shows little. RPBE has no dispersion, and can leave a molecule unbound on those structures, which acts as a false barrier to its landing, so its kinetics means little for bulky precursors.", "network": "The steps were listed by rule: the loss of each ligand, the scissions of small fragments, chosen transfers of H and of ligands, and the ways to volatile products. A step outside that list may be faster. A metal complex or silane that any of our cycles doses is taken only in the pose in which it lands, even where a step makes it on the face. Some have a form that is lower by 0.2 to about 2 eV, so such a step can be far too slow. A larger ligand breaks down only by the one or two routes that a rough search with the learned potential PET-MAD found easiest, and takes H in one order. That choice matters: for one Ru precursor, adding other cycles' carbon fragments cut the growth 7 to 600 times, and the precursor's own deposition thousands of times.", "rates": "Harmonic transition-state theory, on the adsorbates' own modes less a saddle's lowest, with those under 50 cm⁻¹ raised to that, and ideal gases with their full entropy. There's no tunnelling, and equivalent paths count once. Diffusion and a molecule's landing in its adsorbed state are assumed to have no barrier. An atom joins or leaves a solid, with no barrier, as a bare adatom. On a flat face a lone one usually lies well above the solid, so the last ligand may leave more easily at a real step or island. A metal atom can also do so with one of the face's O, as at a kink, and in a further run with one halogen. Either can give etching, which may or may not be real. Where DFT's layers of a compound film's own elements, or of Al or Zn, gather into islands, atoms also pass straight between those and the solids, which can speed etching as well as growth, though a step's values are a lone adatom's. Other atoms first have to leave theirs.", "simulation": "Our own mean-field rate equations, with 15 sites a nm² and nothing fitted to measurements, ran from the clean face for up to 100 cycles. Residues can go on building up for thousands, so even a growth that isn't marked as still changing may later fall, or stop. By-products never return, one with a metal, Si or B but no C or H leaves no faster than its vapour pressure in that functional allows (where it isn't also a reactant, and the calculated solids and 100 Pa of O2 can make it up; RPBE's is often many powers of ten above the others', and can give false etching), and the face keeps its structure. In a cycle, residues stay on top and block the face, and a solid that their chemical potentials favour is only noted. The precursor was also run by itself, on the steps that all its cycles on this face share, and once more with its metal's carbides, nitrides, oxides and phosphides free to grow and one atomic layer of the film within reach. Any carbon of its own can also become graphite, with no barrier, in a third such run, and in no other. In those three its own O, and its N except on a nitride, are crowded as its other fragments are. No other solid has a surface of its own, so the model can miss the growth of an oxide that ends a real window. The cycles ended sooner only where they repeated exactly, or were very slow to integrate. Any others are marked as still changing if their deposit varied by over 5% plus 0.005 atoms a nm² in the last 30, unless they swing. A swing's mean can depend on the time steps. Si or B that nothing takes up stays adsorbed, so its dose limits itself by assumption. Bare foreign adatoms that are under 1e-20 a site name no solid, unless the face also holds islands of them, or bare carbon chains.", "crowding": "A fragment's binding weakens as in DFT's layers of it, or of one with the same two or more atoms other than H, and steeply beyond the densest, which a small cell can make too sharp for a large ligand. Any other, and NH3, is raised by the layer's spreading pressure times its van der Waals footprint, and if it's volatile by at most its binding. Any attraction in DFT's layers is left out, unless single atoms gather into islands. A gas with a calculated vapour pressure counts as volatile above 1e-4 Pa, a sharp switch that can itself start or stop the growth. Only this cycle's own layers lend their curves, so another cycle on this face may crowd the same fragment differently. A molecule that may lie on top of the layer takes almost no room, so one that evaporates slowly can pile up past a layer. A metal complex's saddle is raised as its reactants are, and any other by the mean of its two sides. There are no hydrogen bonds between unlike species, so NH3 and H2O are hindered too much. In 5678 of our rev-vdW-DF2 calculations of a fragment or a saddle in a layer of another, made after this rule was chosen, the mean rise was 0.52 eV, and 0.80 eV by this rule, whose mean error was 0.50 eV (77% of the rises' mean size). 40% of those layers were of O, CO, Cl or F, and 75% on pure metals. A full layer can jam, since a step's products need their whole size in it, which can give a false lack of growth. Growth can be very sensitive to those sizes: making one residue 7% smaller cut one cycle's a hundredfold, and giving fragments that differ only in H their own sizes, in place of one, moved some onsets by over 200 K, in several functionals alike. The model also assumes that H crowds only H, that bare metal atoms crowd only each other, that a co-reactant's own O, N, halogen, Si, B, Al or Zn species crowd only each other (but for O beside a halide or oxide precursor), and that all the rest crowd each other. In DFT's layers those groups do crowd each other. The assumption stands in for a real layer's defects and for reactions on top of it, so the groups' amounts can add up to more than a real face holds. One further run has a single group. Where a layer was calculated in two cells, and its lone fragment binds more strongly in the wider one than in the narrower, that gain is left out, as is any smaller repulsion."}, "checks_against_measurements": ["This model missed our pass mark against published processes (70% of each outcome right, and temperatures within 50 K, better than guessing their median and 75% in order). So did an earlier version, whose cases guided its changes. It ran at its own doses, on flat faces, and is fitted to no case, but wasn't built blind to any. Growth counted, self-limited or not, at any temperature that the paper tried, unless one foreign solid stayed favoured. The figures are rev-vdW-DF2's. Its new cases are too few for a pass. Of 6 processes that grew the metal, it grew it in 3, but all of those are just old cases with one more dose. In 6 that grew an oxide or a nitride, it grew no metal, but nothing else either. For 7 precursors, its temperatures of decomposition were a mean 219 K from the published ones (42% of the absolute temperature; +162 K with its sign), or 120 K (23%; +40 K) if their carbon can become graphite, against 85 K for guessing their median. Many of the published ones are only upper bounds, and one is disputed. On the old cases, which are no test of the changes, it grew the metal in 19 of the 24 that did (RPBE in 4, and rev-vdW-DF2 in 2 if every adsorbate crowds every other), and wrongly in 3 of the 11 that didn't. It was off by 78 K (16%; +58 K) in 18 lowest reported temperatures of growth, against 47 K for guessing, and by 267 K (50%; +255 K) in 8 of decomposition, or 126 K (24%; +37 K) with graphite, against 86 K. Temperatures outside 50 to 650 °C count as those ends, and without graphite 9 of the 15 precursors didn't decompose below 650 °C. Most of the processes that grew the metal burn the ligands of Ru, Rh or Ir, and none confirms the model's growth from a chloride, or of a silicide or an aluminide.", "Against the tabulated enthalpies of 26 whole reactions of 12 precursors (halides, carbonyls and RuO₄), for each molecule of precursor, the mean absolute error was 1.57 eV (47% of the mean size) in rev-vdW-DF2, 1.59 (47%) in r²SCAN+rVV10, 1.94 (57%) in optB88-vdW and 1.76 (52%) in RPBE. Every one was too far uphill in every method, so the methods' spread doesn't show this error. VASP repeated three of them in all but RPBE, and was a further 0.05 to 0.36 eV uphill (2% to 13% of the error). In rev-vdW-DF2, 93 differences between them of over 0.3 eV (5.1 on average) were 15% off, and 95% had the right sign. So rev-vdW-DF2 missed our pass mark (0.5 eV and 15%). For 3 that burn two precursors' ligands, the mean absolute error was 5.53 eV (8.9% of the mean size) in rev-vdW-DF2, 4.46 (7.1%) in r²SCAN+rVV10, 5.67 (9.1%) in optB88-vdW and 4.88 (7.8%) in RPBE. So rev-vdW-DF2 missed our pass mark (the same).", "Against 15 barriers of small molecules on Ru, Rh, Ir and NiAl, derived from measurements (three are those of functionals that match molecular beams, one of them RPBE), the mean absolute error was 0.41 eV (46% of the mean size) in rev-vdW-DF2, 0.50 (55%) in r²SCAN+rVV10, 0.35 (39%) in optB88-vdW and 0.16 (18%) in RPBE. On average rev-vdW-DF2 put the 7 from the gas 0.56 eV (77%) too low, the 5 splittings on the surface 0.29 eV (31%) too low and the 3 recombinations 0.28 eV (22%) too high. In rev-vdW-DF2, 29 differences between them of over 0.2 eV (0.87 on average) were 58% off, and 86% had the right sign. So rev-vdW-DF2 missed our pass mark (0.2 eV and 25%, with differences under 50% off and 85% right in sign). RPBE met it. Trends between faces are barely tested. No measured case had a halogen, a precursor or a large ligand, or was on Mo or a silicide.", "Against 9 binding energies of H, O and small molecules on Ru, Rh and Ir, derived from measurements, the mean absolute error was 0.33 eV (29% of the mean size) in rev-vdW-DF2, 0.49 (43%) in r²SCAN+rVV10, 0.33 (29%) in optB88-vdW and 0.29 (25%) in RPBE. In rev-vdW-DF2, all of them were too strong. RPBE's error is mostly that of NH₃ and two alkanes, which it binds too weakly or not at all. In rev-vdW-DF2, 7 differences between them of over 0.2 eV (0.61 on average) were 25% off, and 100% had the right sign. So rev-vdW-DF2 missed our pass mark (0.2 eV and 25%, with differences under 50% off and 85% right in sign). Trends between faces are barely tested. No measured case had a halogen, a precursor or a large ligand, or was on Mo or a compound."], "this_network": {"fragments": 68, "steps": {"with a saddle": 90, "with no saddle on their lowest proposed path": 2, "with an estimated top": 2, "dropped, since a fragment of theirs falls apart by itself": 4}, "layers": 15}, "how_steps_are_given": "Each functional's list is the reaction energy and the barrier (electronic, in eV), and log10 of the rate constant per second at 200, 300 and 400 °C. All are for the bare face, and count from reactants that lie apart, so crowding changes them. A rate is the constant times each reactant's coverage, and a landing's is for one site at its dose's pressure. The bonds and the prefactor are rev-vdW-DF2's, and the prefactor goes with the electronic barrier at 300 °C. The lists of fastest steps rank only scissions, chosen transfers and desorption, and not additions or most other reverse steps, which may be faster.", "cycle": {"simulation": "rev-vdW-DF2's at 400 °C", "outcome": "no growth of Rh, with solid Rh3Si4 favoured", "route": "A closed route for one unit of film, which doesn't run at any useful rate. It's pieced together from the commonest steps in any of that simulation's cycles, with a preference for taking up a co-reactant and for ordinary by-products. On balance this route takes up no Si2H6.", "net": {"reaction": "Rh(C2H4)2(acac)(g) → Rh(s) + 7/2 C2H4(g) + 2 CO(g) + 1/2 H2(g)", "electronic energy, and free energy at 200, 300 and 400 °C with each gas at 1 bar, in eV": {"rev-vdW-DF2": [3.66, -0.5, -1.27, -2.03], "r²SCAN+rVV10": [4.15, 0.0, -0.77, -1.53], "optB88-vdW": [3.53, -0.63, -1.4, -2.16], "RPBE": [2.65, -1.5, -2.27, -3.03]}, "agreement": "The functionals agree on the sign at 300 °C, where they differ by up to 1.50 eV, or 105% of its mean size.", "by_other_methods": {"about": "Enthalpy at 298 K, partly from measurement. The gases and the solid's free atoms are in each method, in Gaussians, with rev-vdW-DF2's vibrations. The atoms condense by their elements' measured enthalpies of sublimation (CRC Handbook, 2000), and a compound forms from its elements in rev-vdW-DF2. It has no spin–orbit coupling, whose lowering of a heavy atom would put deposition further downhill. No rate or simulation uses it. Against the tabulated enthalpies of 12 reductions of gaseous halides and oxides by H₂, the mean absolute error was 0.46 eV (20% of the mean size) in ωB97M-V, 0.55 (23%) in ωB97M(2) and 0.35 (15%) in CCSD(T). So ωB97M-V missed our pass mark (0.5 eV and 15%). On the 26 reactions by which the slabs' methods were checked, the mean absolute error was 0.72 eV (21% of the mean size) in ωB97M-V, 0.85 (25%) in ωB97M(2) and 0.32 (9.4%) in CCSD(T). On the 3 that burn ligands, the mean absolute error was 1.68 eV (2.7% of the mean size) in ωB97M-V, 1.68 (2.7%) in ωB97M(2) and 0.32 (2.1%) in CCSD(T) (on the 1 that gave a value). No scored case had Rh or Ir.", "enthalpy_at_25_°C_eV": {"CCSD(T)": 2.15, "ωB97M-V": 2.0, "ωB97M(2)": 2.49}}}, "doses": [{"dose": "Rh(C2H4)2(acac)", "sum": "Rh(C2H4)2(acac)(g) → Rh(s) + 7/2 C2H4(g) + 2 CO(g) + 1/2 H2(g)", "steps": [{"step": "Rh(C2H4)2(acac)(g) → Rh(C2H4)2(acac)*", "rev-vdW-DF2": [-2.76, 0.0, 3.7, 3.7, 3.6], "r²SCAN+rVV10": [-3.37, 0.0, 3.7, 3.7, 3.6], "optB88-vdW": [-2.76, 0.0, 3.7, 3.7, 3.6], "RPBE": [-0.04, 0.0, -2.3, -2.4, -2.4]}, {"step": "Rh(C2H4)2(acac)* → Rh(C2H4)(acac)* + C2H4*", "note": "Its top is the highest of several saddles.", "rev-vdW-DF2": [-1.49, 10.5, 11.1, 11.5], "r²SCAN+rVV10": [-1.57, 0.37, 10.2, 10.8, 11.3], "optB88-vdW": [-1.4, 0.3, 10.8, 11.4, 11.7], "RPBE": [-1.4, 0.38, 10.0, 10.7, 11.1], "bonds_at_the_saddle": "Rh–C 3.06 Å", "log10_prefactor": 14.0}, {"step": "Rh(C2H4)(acac)* → Rh(C2H4)* + acac*", "rev-vdW-DF2": [-0.33, 0.31, 10.0, 10.5, 10.9], "r²SCAN+rVV10": [-0.29, 0.33, 9.8, 10.4, 10.8], "optB88-vdW": [0.32, 9.9, 10.5, 10.9], "RPBE": [-0.77, 0.16, 11.5, 11.8, 12.1], "bonds_at_the_saddle": "Rh–O 2.97 Å", "log10_prefactor": 13.3}, {"step": "acac* → CH3C(O)CHC(CH2)O* + H*", "rev-vdW-DF2": [-0.22, 0.56, 7.7, 8.5, 9.0], "r²SCAN+rVV10": [-0.31, 0.52, 8.1, 8.8, 9.3], "optB88-vdW": [-0.15, 0.68, 6.4, 7.4, 8.2], "RPBE": [0.04, 0.82, 4.9, 6.2, 7.1], "bonds_at_the_saddle": "C–H 1.45 Å", "log10_prefactor": 13.4}, {"step": "CH3C(O)CHC(CH2)O* → CH2C(O)CHC(CH2)O* + H*", "rev-vdW-DF2": [-0.23, 0.53, 8.3, 9.0, 9.6], "r²SCAN+rVV10": [-0.37, 0.48, 8.8, 9.4, 9.9], "optB88-vdW": [-0.19, 0.59, 7.7, 8.5, 9.2], "RPBE": [0.18, 0.84, 5.0, 6.4, 7.3], "bonds_at_the_saddle": "C–H 1.42 Å", "log10_prefactor": 13.7}, {"step": "CH2C(O)CHC(CH2)O* → CH2C(O)CHC(CH)O* + H*", "rev-vdW-DF2": [-0.08, 0.58, 8.1, 9.0, 9.6], "r²SCAN+rVV10": [-0.18, 0.55, 8.4, 9.3, 9.8], "optB88-vdW": [0.03, 0.69, 6.9, 8.0, 8.8], "RPBE": [0.11, 0.78, 6.0, 7.3, 8.1], "bonds_at_the_saddle": "C–H 1.61 Å", "log10_prefactor": 14.1}, {"step": "CH2C(O)CHC(CH)O* → CH2C(O)CHC(C)O* + H*", "rev-vdW-DF2": [-0.25, 0.59, 8.3, 9.2, 9.8], "r²SCAN+rVV10": [-0.29, 0.62, 8.0, 9.0, 9.6], "optB88-vdW": [-0.18, 0.69, 7.2, 8.3, 9.1], "RPBE": [-0.32, 0.57, 8.6, 9.4, 10.0], "bonds_at_the_saddle": "C–H 1.46 Å", "log10_prefactor": 14.4}, {"step": "CH2C(O)CHC(C)O* → CHC(O)CHC(C)O* + H*", "rev-vdW-DF2": [0.17, 0.86, 5.3, 6.6, 7.6], "r²SCAN+rVV10": [0.09, 0.85, 5.4, 6.7, 7.7], "optB88-vdW": [0.29, 0.99, 4.0, 5.6, 6.7], "RPBE": [0.39, 1.09, 2.9, 4.7, 6.0], "bonds_at_the_saddle": "C–H 1.61 Å", "log10_prefactor": 14.2}, {"step": "CHC(O)CHC(C)O* → CC(O)CHC(C)O* + H*", "rev-vdW-DF2": [-0.59, 0.54, 9.0, 9.8, 10.4], "r²SCAN+rVV10": [-0.66, 0.52, 9.1, 9.9, 10.4], "optB88-vdW": [-0.49, 0.62, 8.1, 9.0, 9.7], "RPBE": [-0.63, 0.51, 9.3, 10.0, 10.6], "bonds_at_the_saddle": "C–H 1.53 Å", "log10_prefactor": 14.5}, {"step": "CC(O)CHC(C)O* → CHC(C)O* + CCO*", "rev-vdW-DF2": [0.15, 1.38, 0.2, 2.7, 4.5], "r²SCAN+rVV10": [0.2, 1.6, -2.2, 0.8, 2.8], "optB88-vdW": [0.11, 1.29, 1.1, 3.5, 5.1], "RPBE": [-0.28, 1.0, 4.3, 6.1, 7.3], "bonds_at_the_saddle": "C–C 1.95 Å", "log10_prefactor": 14.8}, {"step": "CHC(C)O* → CCO* + CH*", "rev-vdW-DF2": [-0.44, 0.91, 4.3, 5.9, 7.1], "r²SCAN+rVV10": [-0.55, 0.96, 3.8, 5.5, 6.7], "optB88-vdW": [-0.31, 1.03, 3.0, 4.9, 6.2], "RPBE": [-0.28, 1.11, 2.2, 4.2, 5.6], "bonds_at_the_saddle": "C–C 1.88 Å", "log10_prefactor": 13.9}, {"step": "Rh(C2H4)* → Rh* + C2H4*", "rev-vdW-DF2": [-0.04, 0.5, 7.5, 8.4, 9.0], "r²SCAN+rVV10": [-0.1, 0.49, 7.6, 8.5, 9.0], "optB88-vdW": [-0.01, 0.52, 7.3, 8.2, 8.8], "RPBE": [0.11, 0.75, 4.9, 6.2, 7.1], "bonds_at_the_saddle": "Rh–C 3.67 Å", "log10_prefactor": 12.8}, {"step": "CCO* → CO* + C*", "times": "2", "rev-vdW-DF2": [-0.96, 0.45, 8.7, 9.5, 10.1], "r²SCAN+rVV10": [-1.08, 0.47, 8.5, 9.4, 10.0], "optB88-vdW": [-0.93, 0.45, 8.7, 9.5, 10.1], "RPBE": [-1.0, 0.44, 8.8, 9.6, 10.2], "bonds_at_the_saddle": "C–C 1.90 Å", "log10_prefactor": 13.5}, {"step": "CO* → CO(g)", "times": "2", "rev-vdW-DF2": [2.17, 2.17, -6.7, -2.8, -0.1], "r²SCAN+rVV10": [2.37, 2.37, -8.8, -4.5, -1.6], "optB88-vdW": [2.11, 2.11, -6.1, -2.3, 0.3], "RPBE": [1.76, 1.76, -2.3, 0.9, 3.0], "log10_prefactor": 16.3}, {"step": "CH* → C* + H*", "rev-vdW-DF2": [-0.16, 0.72, 6.8, 7.9, 8.7], "r²SCAN+rVV10": [-0.24, 0.72, 6.8, 7.9, 8.7], "optB88-vdW": [-0.09, 0.81, 5.8, 7.1, 8.0], "RPBE": [-0.11, 0.77, 6.2, 7.5, 8.3], "bonds_at_the_saddle": "C–H 1.37 Å", "log10_prefactor": 14.2}, {"step": "2 C* → C2*", "times": "3/2", "rev-vdW-DF2": [0.57, 2.02, -8.1, -4.4, -1.8], "r²SCAN+rVV10": [0.72, 2.25, -10.6, -6.4, -3.5], "optB88-vdW": [0.42, 1.91, -7.0, -3.4, -1.0], "RPBE": [0.5, 1.9, -6.9, -3.4, -0.9], "bonds_at_the_saddle": "C–C 1.93 Å", "log10_prefactor": 13.3}, {"step": "C2* + H* → CHC*", "times": "3/2", "rev-vdW-DF2": [-0.39, 0.66, 6.0, 7.2, 8.1], "r²SCAN+rVV10": [-0.32, 0.73, 5.3, 6.6, 7.6], "optB88-vdW": [-0.44, 0.67, 5.9, 7.2, 8.0], "RPBE": [-0.48, 0.65, 6.1, 7.3, 8.2], "bonds_at_the_saddle": "C–H 1.56 Å", "log10_prefactor": 13.1}, {"step": "CHC* + H* → CH2C*", "times": "3/2", "rev-vdW-DF2": [0.51, 0.78, 4.5, 6.0, 7.0], "r²SCAN+rVV10": [0.59, 0.85, 3.8, 5.4, 6.5], "optB88-vdW": [0.46, 0.79, 4.4, 5.9, 7.0], "RPBE": [0.46, 0.77, 4.6, 6.1, 7.1], "bonds_at_the_saddle": "C–H 1.56 Å", "log10_prefactor": 12.8}, {"step": "CH2C* + H* → CH2CH*", "times": "3/2", "rev-vdW-DF2": [0.41, 0.71, 5.5, 6.8, 7.7], "r²SCAN+rVV10": [0.56, 0.75, 5.1, 6.4, 7.4], "optB88-vdW": [0.27, 0.75, 5.1, 6.4, 7.4], "RPBE": [0.1, 0.73, 5.2, 6.5, 7.5], "bonds_at_the_saddle": "C–H 1.49 Å", "log10_prefactor": 13.0}, {"step": "CH2CH* + H* → C2H4*", "times": "3/2", "rev-vdW-DF2": [0.0, 0.44, 8.1, 8.9, 9.5], "r²SCAN+rVV10": [0.04, 0.48, 7.6, 8.6, 9.2], "optB88-vdW": [-0.01, 0.46, 7.9, 8.8, 9.4], "RPBE": [-0.04, 0.44, 8.1, 9.0, 9.6], "bonds_at_the_saddle": "C–H 1.66 Å", "log10_prefactor": 12.8}, {"step": "C2H4* → C2H4(g)", "times": "7/2", "rev-vdW-DF2": [1.63, 1.63, -0.6, 2.3, 4.4], "r²SCAN+rVV10": [1.88, 1.88, -3.2, 0.2, 2.5], "optB88-vdW": [1.56, 1.56, 0.1, 2.9, 4.8], "RPBE": [0.93, 0.93, 6.9, 8.5, 9.6], "log10_prefactor": 16.6}, {"step": "2 H* → H2*, with no saddle by assumption", "times": "1/2", "note": "Many starts of H2* fell apart as they relaxed on the learned potential PET-MAD, so the simulation lets it split and rejoin with no saddle, beside any path that has one. DFT didn't test that.", "reaction_energy_eV": {"rev-vdW-DF2": 0.54, "r²SCAN+rVV10": 0.6, "optB88-vdW": 0.52, "RPBE": 0.48}}, {"step": "H2* → H2(g)", "times": "1/2", "rev-vdW-DF2": [0.59, 0.59, 8.3, 9.3, 10.0], "r²SCAN+rVV10": [0.75, 0.75, 6.5, 7.8, 8.7], "optB88-vdW": [0.52, 0.52, 9.0, 9.8, 10.4], "RPBE": [0.38, 0.38, 10.5, 11.1, 11.5], "log10_prefactor": 14.4}, {"step": "Rh* → Rh(s)", "reaction_energy_eV": {"rev-vdW-DF2": -0.4, "r²SCAN+rVV10": -0.39, "optB88-vdW": -0.38}}]}]}, "competing_reactions": {"fastest_steps_of_each_reactant_and_ligand": {"Rh(C2H4)2(acac)*": [{"step": "Rh(C2H4)2(acac)* → Rh(C2H4)(acac)* + C2H4*", "values": "as above"}, {"step": "Rh(C2H4)2(acac)* → Rh(C2H4)2* + acac*", "rev-vdW-DF2": [-1.41, 0.44, 9.8, 10.7, 11.2], "r²SCAN+rVV10": [-1.46, 0.53, 8.9, 9.9, 10.6], "optB88-vdW": [-1.34, 0.37, 10.5, 11.3, 11.8], "RPBE": [-1.57, 0.17, 12.6, 13.0, 13.1], "bonds_at_the_saddle": "Rh–O 2.71 Å", "log10_prefactor": 14.5}, {"step": "Rh(C2H4)2(acac)* → Rh(CH3C(O)CHC(CH2)O)(C2H4)2* + H*", "rev-vdW-DF2": [-1.35, 9.8, 10.3, 10.6], "r²SCAN+rVV10": [-1.52, 0.31, 10.2, 10.6, 10.8], "optB88-vdW": [-1.19, 0.42, 9.0, 9.6, 10.0], "RPBE": [-0.92, 0.48, 8.4, 9.1, 9.6], "bonds_at_the_saddle": "C–H 1.45 Å", "log10_prefactor": 13.3}, {"step": "Rh(C2H4)2(acac)* → Rh(C2H4)2(acac)(g)", "rev-vdW-DF2": [2.76, 2.76, -10.0, -4.9, -1.3], "r²SCAN+rVV10": [3.37, 3.37, -16.5, -10.2, -5.9], "optB88-vdW": [2.76, 2.76, -10.0, -4.9, -1.3], "RPBE": [0.04, 0.04, 13.0, 13.1, 13.1], "log10_prefactor": 19.4}], "C2H4*": [{"step": "C2H4* → CH2CH* + H*", "rev-vdW-DF2": [0.0, 0.44, 9.3, 9.9, 10.3], "r²SCAN+rVV10": [-0.04, 0.44, 9.2, 9.8, 10.3], "optB88-vdW": [0.01, 0.47, 8.9, 9.6, 10.1], "RPBE": [0.04, 0.48, 8.8, 9.5, 10.0], "bonds_at_the_saddle": "C–H 1.66 Å", "log10_prefactor": 13.7}, {"step": "C2H4* → 2 CH2*", "rev-vdW-DF2": [0.31, 1.12, 1.7, 3.7, 5.1], "r²SCAN+rVV10": [0.3, 1.17, 1.1, 3.2, 4.7], "optB88-vdW": [0.29, 1.12, 1.6, 3.6, 5.1], "RPBE": [0.28, 1.11, 1.8, 3.8, 5.2], "bonds_at_the_saddle": "C–C 1.97 Å", "log10_prefactor": 13.5}, {"step": "C2H4* → C2H4(g)", "values": "as above"}], "acac*": [{"step": "acac* → CH3C(O)CHC(CH2)O* + H*", "values": "as above"}]}, "the_precursor_alone": {"about": "One dose and purge of the precursor on the clean face at 400 °C, in rev-vdW-DF2's simulation.", "gases_given_off_less_taken_up_per_nm2": {"H2(g)": 12, "CO(g)": 4.5, "C2H4(g)": 2.4, "Rh(C2H4)2(acac)(g)": -2.2}, "left_on_each_nm2": {"C*": 3.6, "C2*": 3.6}, "one_of_its_routes": "Rh(C2H4)2(acac)(g) → Rh(s) + 2 C2H4(g) + 2 CO(g) + 7/2 H2(g) + 3 C*", "steps": [{"step": "Rh(C2H4)2(acac)(g) → Rh(C2H4)2(acac)*", "values": "as above"}, {"step": "Rh(C2H4)2(acac)* → Rh(C2H4)(acac)* + C2H4*", "values": "as above"}, {"step": "Rh(C2H4)(acac)* → Rh(C2H4)* + acac*", "values": "as above"}, {"step": "acac* → CH3C(O)CHC(CH2)O* + H*", "values": "as above"}, {"step": "CH3C(O)CHC(CH2)O* → CH2C(O)CHC(CH2)O* + H*", "values": "as above"}, {"step": "CH2C(O)CHC(CH2)O* → CH2C(O)CHC(CH)O* + H*", "values": "as above"}, {"step": "CH2C(O)CHC(CH)O* → CH2C(O)CHC(C)O* + H*", "values": "as above"}, {"step": "CH2C(O)CHC(C)O* → CHC(O)CHC(C)O* + H*", "values": "as above"}, {"step": "CHC(O)CHC(C)O* → CC(O)CHC(C)O* + H*", "values": "as above"}, {"step": "CC(O)CHC(C)O* → CHC(C)O* + CCO*", "values": "as above"}, {"step": "CHC(C)O* → CCO* + CH*", "values": "as above"}, {"step": "Rh(C2H4)* → Rh* + C2H4*", "values": "as above"}, {"step": "C2H4* → C2H4(g)", "times": "2", "values": "as above"}, {"step": "CCO* → CO* + C*", "times": "2", "values": "as above"}, {"step": "CO* → CO(g)", "times": "2", "values": "as above"}, {"step": "CH* → C* + H*", "values": "as above"}, {"step": "2 H* → H2*, with no saddle by assumption", "times": "7/2", "values": "as above"}, {"step": "H2* → H2(g)", "times": "7/2", "values": "as above"}, {"step": "Rh* → Rh(s)", "values": "as above"}]}, "by_thermodynamics": {"about": "Each reactant's most favourable overall reaction by itself or with the film, whatever its rate, among the calculated solids and this network's gases, by rev-vdW-DF2's free energy at 300 °C.", "Rh(C2H4)2(acac)": {"reaction": "Rh(C2H4)2(acac)(g) → Rh(s) + 17/4 C(s) + CO2(g) + 15/4 CH4(g)", "electronic energy, and free energy at 200, 300 and 400 °C with each gas at 1 bar, in eV": {"rev-vdW-DF2": [-3.92, -6.36, -6.82, -7.26], "r²SCAN+rVV10": [-3.89, -6.33, -6.79, -7.23], "optB88-vdW": [-3.87, -6.32, -6.78, -7.22], "RPBE": [-3.81, -6.25, -6.71, -7.15]}, "agreement": "The functionals agree on the sign at 300 °C, where they differ by up to 0.11 eV, or 2% of its mean size."}, "Si2H6": {"reaction": "4 Rh(s) + Si2H6(g) → 2 Rh2Si(s) + 3 H2(g)", "electronic energy, and free energy at 200, 300 and 400 °C with each gas at 1 bar, in eV": {"rev-vdW-DF2": [-4.72, -5.75, -5.93, -6.13], "r²SCAN+rVV10": [-5.0, -6.02, -6.21, -6.4], "optB88-vdW": [-4.33, -5.35, -5.54, -5.74], "RPBE": [-4.35, -5.38, -5.56, -5.76]}, "agreement": "The functionals agree on the sign at 300 °C, where they differ by up to 0.67 eV, or 12% of its mean size."}}, "decomposition_in_the_gas": {"method": "Single points in Gaussian bases in our DFT code, on PBE0-D3(BJ) structures, for the single steps that a search with the learned potential OrbMol-v2 found likeliest. Saddles have transition-state theory's rates, and bonds that break without one a ceiling, from rejoining at every collision. The rates are for 10 Pa of the vapour in 100 Pa of N2, and are forward ones alone, so less is lost where the products rejoin. Surfaces, chains and routes of several steps aren't counted, and can be far faster. Against 5 measured rates of silanes' and aluminium alkyls' eliminations at high pressure, the rates were off by a mean factor of 18.1 in ωB97M-V, 19.8 in PBE0-D3(BJ) and 86.0 in r²SCAN-D4. As free-energy barriers, in ωB97M-V, 8 differences between them of over 0.2 eV (0.68 on average) were 29% off, and 100% had the right sign. So ωB97M-V missed our pass mark (tenfold, with differences under 50% off and 85% right in sign). No transition metal's rate was checked, nor the slowing at low pressure. These rates aren't in the simulation.", "Rh(C2H4)2(acac)": {"fastest_at_400_°C": "Rh(C2H4)2(acac) → Rh(C2H4)(acac) + C2H4", "log10 of a ceiling on the calculated channels' forward rate per second at 200, 300 and 400 °C": {"ωB97M-V": [1.4, 4.4, 6.1], "PBE0-D3(BJ)": [0.0, 3.3, 5.5], "r²SCAN-D4": [-1.6, 2.0, 4.5], "ωB97M(2)": [-1.4, 2.2, 4.6], "CCSD(T)": [-1.0, 2.5, 4.9]}}, "Si2H6": {"fastest_at_400_°C": "Si2H6 → SiH4 + SiH2", "doubts": ["Some of these results are doubtful; see the notes after them."], "log10 of the calculated channels' forward rate per second at 200, 300 and 400 °C": {"ωB97M-V": [-7.6, -3.8, -1.2], "PBE0-D3(BJ)": [-9.8, -5.4, -2.5], "r²SCAN-D4": [-9.9, -5.5, -2.6], "ωB97M(2)": [-8.0, -4.1, -1.5], "CCSD(T)": [-8.0, -4.1, -1.5]}, "notes_on_the_results": {"doubts": ["This molecule is one of the check's. At 327 °C and high pressure, ωB97M-V's rate for single molecules is 25 times too fast."]}}}}, "simulated_growth": {"about": "Simulated every 25 °C. Growth is the metal's atoms a nm² in the last cycle, and counts from 0.15. It's unlimited, as in chemical vapour deposition, if it's over 30 or if a dose of the precursor by itself still deposits over a quarter as much after 200 to 1,900 s of it, on the shared steps, which lack any traps or routes that this cycle's add. That deposit may then still be changing, by tenfold or more. What one reactant deposits otherwise is named at about that share, and etching is a net loss of the metal. Such rates assume an endless supply of gas. Self-limited growth needn't be saturated, since the cycle may clear the residues that stop a reactant by itself. A window is where growth is self-limited, the metal's share of the deposit is within 9 at.% of the film's, the precursor doesn't go on depositing with its residues, and no foreign solid is named. One is named only if it's favoured at the end of every dose (in unlimited growth, of the precursor's), among the elements and the incomplete set of compounds, nearly all binary, that were calculated. The face also has to hold over one atom a nm² of each of its foreign elements, even if only in whole ligands, so a solid may be favoured within a window too. Of several, the one that gains most for each of its atoms is named, though another may be more stable. All four functionals put every checked deposition from a halide, a carbonyl or RuO4 too far uphill, by about half of its enthalpy's mean size, so a lack of growth, or etching, may be false even where they agree.", "doubt": "In the model all sites are alike, and each fragment and top has the best place that was found, so on this face every site can act as the step's edge, and the terraces have no paths of their own. The precursor's carbon has no sink in the model's main runs, so any that stays shuts the face, and limits the growth by assumption. A lack of deposition by the precursor alone, or a window's upper end, is therefore no sign that it's stable. In the other limit, if its carbon can also become graphite with no barrier, which may be too easy, the precursor alone first goes on depositing at 150 °C in rev-vdW-DF2. Only bare C atoms and chains become graphite, so any other fragments can jam the face, and delay that by over 100 K. Near or below the simulated amounts of C* and Si*, DFT's layers rebuild the face or react, so their saturation is unsure, and a real face may go on reacting.", "rev-vdW-DF2": {"outcomes": {"50 to 250 °C": "no growth of Rh, with solid RhSi favoured", "275 to 300 °C": "no growth of Rh, with solid Rh3Si4 favoured", "325 to 350 °C": "no growth of Rh, with solid RhSi favoured", "375 to 575 °C": "no growth of Rh, with solid Rh3Si4 favoured", "600 to 650 °C": "no growth of Rh, with solid Si favoured"}, "°C": [100, 150, 200, 250, 300, 350, 400], "Rh in a cycle": [0, 0, 0, 0, 0, 0, 0], "Rh from the precursor alone, with no sink for its carbon": [0, 0, 0, 0, 0, 0, 0], "Rh from the precursor alone, if its residues can form solids, and its carbon graphite, with no barrier": [0.02, 0.49, 5.5, 60, 500, 3200, 15000], "C left in broken ligands by its first dose": [13, 12, 10, 10, 10, 11, 11], "at_400_°C_where_the_cycles_give_no_growth": {"left_on_each_nm2": {"Si*": 24, "C2*": 3.9, "C*": 3.2}, "most_limiting_step": "The face is still slowly filling with C, of which the doses remove less than they bring."}}, "r²SCAN+rVV10": {"outcomes": {"50 °C": "no growth of Rh, with solid RhSi favoured", "75 to 475 °C": "no growth of Rh, with solid Rh3Si4 favoured", "500 to 650 °C": "no growth of Rh, with solid Si favoured"}, "°C": [100, 150, 200, 250, 300, 350, 400], "Rh in a cycle": [0, 0, 0, 0, 0, 0, 0], "Rh from the precursor alone, with no sink for its carbon": [0, 0, 0, 0, 0, 0, 0], "Rh from the precursor alone, if its residues can form solids, and its carbon graphite, with no barrier": [0.0057, 0.1, 1.7, 19, 160, 1000, 5000], "C left in broken ligands by its first dose": [14, 14, 11, 10, 11, 11, 11], "at_400_°C_where_the_cycles_give_no_growth": {"left_on_each_nm2": {"Si*": 24, "C*": 4.7, "C2*": 3.3}, "most_limiting_step": "The face is still slowly filling with C, of which the doses remove less than they bring."}}, "optB88-vdW": {"outcomes": {"50 to 450 °C": "no growth of Rh, with solid SiC favoured", "475 to 650 °C": "no growth of Rh, with solid Si favoured"}, "°C": [100, 150, 200, 250, 300, 350, 400], "Rh in a cycle": [0, 0, 0, 0, 0, 0, 0], "Rh from the precursor alone, with no sink for its carbon": [0, 0, 0, 0, 0, 0, 0], "Rh from the precursor alone, if its residues can form solids, and its carbon graphite, with no barrier": [0.019, 1.2, 11, 140, 1200, 7000, 31000], "C left in broken ligands by its first dose": [13, 13, 11, 11, 11, 11, 11], "at_400_°C_where_the_cycles_give_no_growth": {"left_on_each_nm2": {"Si*": 24, "C2*": 4.1, "C*": 3.3}, "most_limiting_step": "The face is still slowly filling with C, of which the doses remove less than they bring."}}, "RPBE": {"outcomes": {"50 to 650 °C": "no growth of Rh, with solid RhSi favoured"}, "°C": [100, 150, 200, 250, 300, 350, 400], "Rh in a cycle": [0.0068, 0.0099, 0.013, 0.0063, 0, 0, 0], "Rh from the precursor alone, with no sink for its carbon": [0.0068, 0.0099, 0.013, 0.018, 0, 0, 0], "Rh from the precursor alone, if its residues can form solids, and its carbon graphite, with no barrier": [0.0068, 0.0099, 0.013, 0.018, 0.021, 0.025, 0.028], "still_changing_in_the_last_cycle": "250 to 400 °C", "C left in broken ligands by its first dose": [0.27, 0.32, 0.37, 0.35, 0.36, 0.35], "at_400_°C_where_the_cycles_give_no_growth": {"left_on_each_nm2": {"Si*": 24, "C*": 3.4, "C2*": 1.9, "Rh*": 0.079}, "most_limiting_step": "The face is still slowly filling with C, of which the doses remove less than they bring."}}, "rev-vdW-DF2, if every adsorbate crowds every other": {"50 to 150 °C": "no growth of Rh, with solid C favoured", "175 to 650 °C": "no growth of Rh, with solid RhSi favoured"}}, "one_simulated_cycle": {"about": "Cycle 100 of rev-vdW-DF2's simulation at 400 °C, on each nm². Only the largest amounts are given.", "doses": [{"dose": "Rh(C2H4)2(acac)", "gases_given_off_less_taken_up": {}, "left_after_its_purge": {"Si*": 24, "C2*": 3.9, "C*": 3.2}}, {"dose": "Si2H6", "gases_given_off_less_taken_up": {}, "left_after_its_purge": {"Si*": 24, "C2*": 3.9, "C*": 3.2}}]}, "simulated_window_up_to_400_°C": {"rev-vdW-DF2": "none", "r²SCAN+rVV10": "none", "optB88-vdW": "none", "RPBE": "none", "agreement": "No functional has one.", "rev-vdW-DF2, if every adsorbate crowds every other": "none"}}